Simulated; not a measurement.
{"formula": "Ca3ScTe4", "space_group": "Cmmm", "property": "relaxed structure and formation energy", "method": {"name": "r²SCAN+rVV10", "program": "dft"}, "notes": ["A learned potential took the relaxation's first steps, and DFT finished it. No distortion of lower symmetry was looked for, except any that an order of spins or orbitals brings, so the crystal may be unstable against one.", "The values with spin–orbit coupling rest on a further run, with no atom moved and the spins started along c. All the others leave it out.", "The hull is built from a list of measured and predicted phases of these elements, in the same method. Most of those were relaxed by a learned potential and then loosely by DFT, which in a few left the potential's cell as it was.", "In our tests the cohesive energies of 22 transition metals missed by 0.4 eV per atom on average, and a compound carries its elements' errors in proportion.", "The states at the Fermi level are averaged over about 0.1 eV.", "A label such as Ca1 counts that element's sites, in the structure's order.", "The formation energy is relative to fcc Ca, hcp Sc (ferromagnetic in r²SCAN+rVV10, unlike the real metal; the moments lower that metal by about 40 meV per Sc atom) and trigonal Te.", "Our list of phases has no other structure of this formula, so none was compared."], "caution": "Some of these results are doubtful; see the notes after them.", "structure": {"cell": {"a": 8.809, "b": 12.408, "c": 4.369}, "sites": [["Ca", "2a", 0, 0, 0], ["Ca", "4f", 0.25, 0.25, 0.5], ["Sc", "2b", 0.5, 0, 0], ["Te", "4h", 0.2629, 0, 0.5], ["Te", "4i", 0, 0.2572, 0]], "relaxed_in": "r²SCAN+rVV10", "before_relaxation": {"source": "a calculated one from the Alexandria database", "space_group": "Cmmm", "cell": {"a": 8.875, "b": 12.494, "c": 4.395}, "sites": [["Ca", "2a", 0, 0, 0], ["Ca", "4f", 0.25, 0.25, 0.5], ["Sc", "2b", 0.5, 0, 0], ["Te", "4h", 0.2637, 0, 0.5], ["Te", "4i", 0, 0.2576, 0]]}}, "values": {"formation_energy_eV_per_atom": -1.733, "energy_above_hull_meV_per_atom": 53, "cohesive_energy_eV_per_atom": 4.34, "band_gap_eV": 0.0, "states_at_fermi_level_per_eV_per_atom": 0.35, "unenhanced_sommerfeld_coefficient_mJ_per_K2_per_mol_of_atoms": 0.82, "density_g_per_cm3": 4.7, "volume_Å3_per_atom": 29.84, "magnetic_order": "ferromagnetic", "kind_of_order_is_decided_in_this_method": false, "net_moment_μB_per_formula_unit": 0.22, "formation_energy_with_spin_orbit_eV_per_atom": -1.723, "band_gap_with_spin_orbit_eV": 0.0, "dimensions_of_bonding": 3, "is_polar": false, "nearest_neighbours_Å": {"Sc–Te": 3.01, "Ca–Te": 3.1}, "neighbours": {"Ca1": "6 Te (4 at 3.18 and 2 at 3.19 Å) [CaTe₆ octahedron, angles 87 to 93°]", "Ca2": "6 Te at 3.10 Å [CaTe₆ octahedron, angles 87 to 93°]", "Sc": "6 Te (2 at 3.01 and 4 at 3.02 Å) [ScTe₆ octahedron]", "Te1": "2 Sc at 3.02 Å and 4 Ca (2 at 3.10 and 2 at 3.18 Å)", "Te2": "1 Sc at 3.01 Å and 5 Ca (4 at 3.10 and 1 at 3.19 Å)"}, "lowest_mixture_of_other_formulas": [{"formula": "CaTe", "space_group": "Fm-3m", "share_of_atoms": 0.75, "formation_energy_eV_per_atom": -1.927, "structure_is_from": "the Materials Project"}, {"formula": "ScTe", "space_group": "P6_3/mmc", "share_of_atoms": 0.25, "formation_energy_eV_per_atom": -1.363, "structure_is_from": "the Materials Project"}], "energy_above_that_mixture_meV_per_atom": 53}, "notes_on_the_results": {"notes": ["Through its 6 Te, Ca1 shares edges with 10 Ca and 2 Sc, and corners with 6 Sc. Through its 6 Te, Ca2 shares edges with 8 Ca and 4 Sc, and corners with 6 Ca (Ca–Te–Ca 176 to 177°). Through its 6 Te, Sc shares edges with 10 Ca and 2 Sc, and corners with 6 Ca.", "The magnetic order is undecided, since the lowest states are too close to rank with confidence. DFT often gives a metal weak moments that the real one lacks, so this one's may not be real.", "Its states at the Fermi level have no value with spin–orbit coupling, since the ground state and the further runs with it and without it don't all have the same net moment, which may or may not be the coupling's doing."], "on_the_method": {"known_error": "On compounds with a large volume per atom in our tests, it missed measured formation enthalpies by 0.06 eV per atom and volumes by 1.7% on average. Its competing phases and elements may have used any of our builds. Put on one zero, their energies agreed within 0.13 meV per atom in nine of ten, but about one magnetic run in fifty ended in another state."}}, "run_times": {"relaxation_and_ground_state": ["The learned potential PET-MAD, first guess at the structure, which DFT may not use (8 atoms): 14 s on 4 vCPUs (AMD EPYC).", "r²SCAN+rVV10 single point, 4 runs (8 atoms): from 9 s (128 k-points, light settings) to 20 s (128 k-points, spin-polarised, light settings) on 4 vCPUs (AMD EPYC), summing to 57 s.", "r²SCAN+rVV10 single point, 10 runs: from 9 s (8 atoms, 384 k-points) to 34 s (16 atoms, 216 k-points, spin-polarised) on 16 vCPUs (AMD EPYC), summing to 2.3 min.", "r²SCAN+rVV10 relaxation, 2 runs (8 atoms, 144 k-points, spin-polarised, 5 steps): 15 to 22 s each on 16 vCPUs (AMD EPYC).", "r²SCAN+rVV10 single point with band energies (8 atoms, 432 k-points, bands at 166 k-points, spin-polarised): 27 s on 16 vCPUs (AMD EPYC).", "r²SCAN+rVV10 single point with density of states (8 atoms, 105 k-points, 840-point k-mesh for the density of states, spin-polarised): 17 s on 16 vCPUs (AMD EPYC).", "r²SCAN+rVV10+SOC single point with density of states (8 atoms, 105 k-points, 840-point k-mesh for the density of states): 52 s on 16 vCPUs (AMD EPYC).", "Together these used 78 vCPU-minutes."]}}